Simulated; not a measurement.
{"formula": "Ca2Pt2Ga3Ge", "space_group": "Cm", "property": "Bader charges", "method": {"name": "r²SCAN, with Bader's analysis of the density", "program": "our DFT code", "known_error": "In our tests on over 100 crystals, our DFT code's and VASP's mean charges of an element differed by 0.01 e in the median, and by about 0.3 e at most, in perchlorates, where our DFT code's match a calculation with all the electrons."}, "notes": ["Sites are numbered by element in the order of the structure's list, and are given only where an element's atoms differ by 0.05 e or more.", "A Bader charge is not an oxidation state: in a salt it's usually smaller, and in an alloy it also counts how the atoms share the space.", "Our own script averages the atoms' charges, and gives any maximum of the density on a bond between two like atoms of a non-metal or metalloid to those atoms.", "Electrons between the atoms, as in an electride, count as an atom's unless the density has a maximum there.", "The values leave out spin–orbit coupling."], "values": {"mean_charges_e": {"Ca": 1.39, "Pt": -1.47, "Ga": 0.12, "Ge": -0.19}, "charges_of_unlike_sites_e": {"Pt1": -1.5, "Pt2": -1.45, "Ga1": 0.1, "Ga2": 0.09, "Ga3": 0.17}, "mean_basin_volumes_Å3": {"Ca": 13.1, "Pt": 25.3, "Ga": 18.0, "Ge": 20.1}}, "structure": {"cell": {"a": 10.324, "b": 4.287, "c": 6.817, "beta": 90.79}, "sites": [["Ca", "2a", 0, 0, 0], ["Ca", "2a", 0.1514, 0, 0.5007], ["Pt", "2a", 0.2833, 0, 0.997], ["Pt", "2a", 0.8674, 0, 0.508], ["Ga", "2a", 0.4339, 0, 0.3064], ["Ga", "2a", 0.7184, 0, 0.1988], ["Ga", "2a", 0.7122, 0, 0.8075], ["Ge", "2a", 0.4392, 0, 0.6973]], "relaxed_in": "r²SCAN", "starting_structure": "a calculated one from the Open Quantum Materials Database"}, "ground_state": {"method": "r²SCAN", "program": "our DFT code", "energy_above_hull_meV_per_atom": 21, "magnetic_order": "none"}, "run_times": {"this_property": ["Our DFT code, r²SCAN single point with Bader charges (8 atoms, 576 k-points): 16 s on 16 vCPUs (AMD EPYC)."]}}